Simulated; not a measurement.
{"formula": "LiGaNpCl6", "space_group": "P4_2nm", "property": "Mössbauer parameters", "of": {"nucleus": "237Np"}, "method": {"name": "r²SCAN", "program": "dft", "known_error": "In our tests its isomer shifts missed 6 measured ones by 6 mm/s on average, of a range of 92."}, "notes": ["The parameters are for atoms at rest. They are calculated with harder PAW data than usual. Velocities are for the γ ray of 59.54 keV. They are calculated without the U, on the structure and in the magnetic order that r²SCAN+U gave. The coupling is eQVzz, for the ground level's tabulated quadrupole moment Q of +3886 mb (Stone, IAEA, INDC(NDS)-0833, 2021).", "The isomer shift is against NpAl₂, from the density at the nucleus by a straight line that is fitted to the measured shifts of 6 sites. So few sites, of which only one is in a metal, make the known error itself unsure. The one of Np(VI) was missed by 16 mm/s when it was left out of the fit. We haven't compared this nucleus's calculated couplings with measured ones.", "Spin–orbit coupling is left out, which can move the gradients at and beside Np. In our tests it moved some heavy elements' by next to nothing, and Bi's in Bi₂Se₃ by over half.", "The gradients are those of the magnetic state, whose order, uneven filling of the orbitals or slight distortion can give a site a gradient or an asymmetry that the structure's symmetry forbids.", "The remaining notes are on the crystal's structure and ground state.", "The ground state's moments on neptunium are the spins alone, without the orbital moments that spin–orbit coupling brings. The real moments on neptunium, and their order, may be quite different, or they may vanish.", "r²SCAN+U can choose the wrong magnetic order, or give one to a crystal that really has none."], "caution": "The crystal's structure or ground state is in some doubt; see the notes after the results.", "structure": {"cell": {"a": 6.452, "c": 12.163}, "sites": [["Li", "2a", 0, 0, 0], ["Ga", "2a", 0, 0, 0.3336], ["Np", "2a", 0, 0, 0.6715], ["Cl", "4c", 0.183, 0.183, 0.8388], ["Cl", "4c", 0.2065, 0.2065, 0.5219], ["Cl", "4c", 0.2128, 0.2128, 0.1563]], "relaxed_in": "r²SCAN+U (U = 1 eV on Np)", "starting_structure": "a calculated one from the Alexandria database"}, "values": {"sites": {"Np": {"isomer_shift_mm_per_s": -3, "quadrupole_coupling_mm_per_s": null}}}, "ground_state": {"method": "r²SCAN+U", "program": "dft", "energy_above_hull_meV_per_atom": 200, "magnetic_order": "ferromagnetic", "kind_of_order_is_decided_in_this_method": false}, "notes_on_the_results": {"notes": ["At Np the calculation gives a quadrupole coupling eQVzz of −14.64 mm/s, from Vzz = −7.48 along c and η = 0.67, with Vzz in 10²¹ V/m².", "No quadrupole coupling is given as a value, since the f shell may be partly filled, and this calculation can't be relied on for which of its orbitals are filled.", "No hyperfine field is given, since at Np it usually comes mostly from the 5f electrons' orbital moment, which needs spin–orbit coupling.", "The remaining notes are on the crystal's structure and ground state.", "The magnetic order is undecided, since the lowest states are too close to rank with confidence.", "The electrons with a U may settle in several states, and this is the lowest that a search found in this cell."]}, "run_times": {"this_property": ["r²SCAN single point (18 atoms, 18 k-points, spin-polarised): 34 s on 4 vCPUs (AMD EPYC).", "r²SCAN single point (18 atoms, 72 k-points, spin-polarised): 78 s on 16 vCPUs (Intel Xeon).", "r²SCAN single point with electric field gradients (18 atoms, 72 k-points, spin-polarised, 800 eV cutoff): 3.9 min on 16 vCPUs (Intel Xeon).", "Together these used 86 vCPU-minutes."]}}